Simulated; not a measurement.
{"formula": "CdS", "space_group": "P6_3mc", "property": "a dopant's or impurity's charge states, levels and formation energy", "of": {"defect": "Rh on Cd's site"}, "series": ["Guests on Cd's site in CdS (P6_3mc)", "Rh on Cd's site in different crystals"], "results": {"r²SCAN+rVV10": {"method": {"name": "r²SCAN+rVV10 supercell at one k-point, searched from several starting structures in PBEsol, corrected for its size, and set against HSE06's band edges, with the energies of the states that are stable or nearly so from a larger supercell of 96 atoms", "program": "VASP 6.6.1 for the supercells and the alignment of the band edges, and our DFT code for the host's permittivities, gap in HSE06 and competing phases, with our own scripts for the search, the relaxations and the size correction", "known_error": "As it's run here, against 33 measured levels of 4d and 5d metals on a site (21 in Si or Ge), this method was 0.18 eV off on average, or 14% of the gap (35% at worst), and mostly too high, where guessing mid-gap is 26% off. Any that it didn't find in the gap (5) count as at its edge. That passed our mark. The tests of the method as it's run here weren't blind: the calculation, and our rules for which values count, were refined after results on those cases had been seen, though nothing was fitted to them. Formation energies were checked only for 8 interstitial 3d metals in Si, and were 0.43 eV (16%) from measured ones on average, and mostly too low.", "formation_energies": "They are VASP's, all raised by 0.05 eV, which is our DFT code's difference from it on single points at a charge of 0, each with its own elements. That is because VASP's PAW files here are lighter."}, "values": {"host_band_gap_in_HSE06_eV": 2.23, "stable_charges": [2, 1, 0], "transition_levels": [{"charges": "+2/+1", "above_valence_band_eV": 0.22, "below_conduction_band_eV": 2.01}, {"charges": "+1/0", "above_valence_band_eV": 0.66, "below_conduction_band_eV": 1.57}], "formation_energy_with_fermi_level_at_valence_band_top_eV": {"+3": 1.24, "+2": 1.08, "+1": 1.3, "0": 1.96, "-1": 4.26}, "formation_energy_with_fermi_level_in_mid_gap_eV": 1.96, "growth_for_these_energies": {"favours_the_defect": "most", "chemical_potentials_from_elements_at_0_K_eV": {"Rh": -0.24, "Cd": -0.64}, "in_equilibrium_with": ["solid Rh₁₇S₁₅ from the Materials Project", "solid Rh₃S₄ from the Materials Project"]}, "unpaired_electrons": {"+2": 1, "+1": 2, "0": 3}, "capture_of_a_carrier": {"charge_before": 1, "captures": "electron", "zero_phonon_line_eV": 1.57, "relaxation_energy_eV": 0.37, "mean_phonon_energy_meV": 32, "huang_rhys_factor": 11.4, "classical_barrier_to_nonradiative_capture_eV": 0.98, "emission_peak_if_radiative_eV": 1.2, "emission_width_at_300_K_eV": 0.35}}, "bader_charges": {"method": "Bader's partition of r²SCAN+rVV10's density in our DFT code, on VASP's structures and spins, in units of e. They are usually much smaller than formal charges.", "by_the_cell's_charge": {"+2": {"guest": 0.66, "atom_that_it_replaces": 0.94, "nearest_neighbours": [{"element": "S", "count": 4, "mean_charge": -0.67, "in_the_perfect_crystal": -0.94}]}, "+1": {"guest": 0.65, "atom_that_it_replaces": 0.94, "nearest_neighbours": [{"element": "S", "count": 4, "mean_charge": -0.76, "in_the_perfect_crystal": -0.94}]}, "0": {"guest": 0.62, "atom_that_it_replaces": 0.94, "nearest_neighbours": [{"element": "S", "count": 4, "mean_charge": -0.85, "in_the_perfect_crystal": -0.94}]}}}, "second_code": {"method": "Our DFT code repeated the stable states in r²SCAN+rVV10 as single points on VASP's structures and spins, with its own PAW files and its own energies of the elements. It then searched each for a lower electronic state, with the spin free and the atoms held. The structures, the band edges, any change in a larger supercell and any hydrogen-like estimate are taken from the first calculation, so those aren't checked.", "levels_above_valence_band": {"(+2/+1)": {"VASP_eV": 0.22, "dft_eV": 0.23, "difference_as_percent_of_the_gap": 0.4}, "(+1/0)": {"VASP_eV": 0.66, "dft_eV": 0.64, "difference_as_percent_of_the_gap": -0.9}}, "formation_energy_from_the_elements_in_mid_gap": {"VASP_eV": 2.31, "dft_eV": 2.36, "difference_as_percent": 2.3}, "search_by_charge": {"+2": "It found no state more than 0.05 eV lower.", "+1": "It found no state more than 0.05 eV lower.", "0": "It found no state more than 0.05 eV lower."}}}, "HSE06": {"method": {"name": "HSE06 supercell at one k-point, with the atoms relaxed from where r²SCAN+rVV10 left them after a search in PBEsol, and corrected for its size, with r²SCAN+rVV10's changes of energy in a larger supercell of 96 atoms", "program": "Our DFT code, after the semilocal runs in VASP 6.6.1, with our own scripts for the search, the relaxations and the size correction", "known_error": "As it's run here, against 33 measured levels of 4d and 5d metals on a site (21 in Si or Ge), this method was 0.12 eV off on average, or 10% of the gap (32% at worst), and mostly too high, where guessing mid-gap is 26% off. Any that it didn't find in the gap (6) count as at its edge. That passed our mark. The tests of the method as it's run here weren't blind: the calculation, and our rules for which values count, were refined after results on those cases had been seen, though nothing was fitted to them."}, "values": {"host_band_gap_eV": 2.23, "stable_charges": [2, 1, 0], "transition_levels": [{"charges": "+2/+1", "above_valence_band_eV": 0.04, "below_conduction_band_eV": 2.19}, {"charges": "+1/0", "above_valence_band_eV": 0.41, "below_conduction_band_eV": 1.82}]}}, "DD-RSH-CAM": {"method": {"name": "DD-RSH-CAM supercell at one k-point, with the atoms relaxed from where r²SCAN+rVV10 left them after a search in PBEsol, and corrected for its size, with r²SCAN+rVV10's changes of energy in a larger supercell of 96 atoms", "program": "Our DFT code, after the semilocal runs in VASP 6.6.1, with our own scripts for the search, the relaxations and the size correction", "known_error": "As it's run here, against 31 measured levels of 4d and 5d metals on a site (21 in Si or Ge), this method was 0.17 eV off on average, or 13% of the gap (32% at worst), and mostly too high, where guessing mid-gap is 25% off. Any that it didn't find in the gap (6) count as at its edge. That passed our mark. It gave no value for 2 more. The tests of the method as it's run here weren't blind: the calculation, and our rules for which values count, were refined after results on those cases had been seen, though nothing was fitted to them."}, "values": {"host_band_gap_eV": 2.81, "stable_charges": [2, 1, 0, -1], "transition_levels": [{"charges": "+2/+1", "above_valence_band_eV": 0.12, "below_conduction_band_eV": 2.69}, {"charges": "+1/0", "above_valence_band_eV": 0.39, "below_conduction_band_eV": 2.42}, {"charges": "0/-1", "above_valence_band_eV": 2.8, "below_conduction_band_eV": 0.01}], "capture_of_a_carrier": {"charge_before": 1, "captures": "electron", "zero_phonon_line_eV": 2.42, "relaxation_energy_eV": 0.54, "mean_phonon_energy_meV": 35, "huang_rhys_factor": 15.7, "classical_barrier_to_nonradiative_capture_eV": 1.62, "emission_peak_if_radiative_eV": 1.88, "emission_width_at_300_K_eV": 0.42}}}}, "formation_energy_from_the_elements_in_mid_gap": {"about": "The guest comes from its element at 0 K, and any atom that it replaces returns to its own, so no compound limits their chemical potentials. The Fermi level is in the middle of HSE06's gap, and each method has its own lowest charge there. The elements have r²SCAN's structures and magnetic orders in each method, but for weak moments and moves worth under 0.05 eV, and any change that r²SCAN found in a larger supercell is added in each. Unless it's noted otherwise, the r²SCAN and rev-vdW-DF2 values are VASP's, shifted by our DFT code's difference from it on single points in r²SCAN. The HSE06 value comes from the same code and supercells as its levels, with no dispersion forces. The rev-vdW-DF2 value comes from single points in VASP on r²SCAN's structures and spins, at each charge within 0.5 eV of the lowest in r²SCAN. HSE06's and rev-vdW-DF2's formation energies haven't been checked against measurements. HSE06's value rests on elemental Rh, and a hybrid is poorly suited to a metal with partly filled d bands.", "r²SCAN+rVV10": {"program": "VASP, shifted towards our DFT code", "charge": 0, "energy_eV": 2.36}, "HSE06": {"program": "our DFT code", "charge": 0, "energy_eV": 1.73, "by_charge_with_fermi_level_at_valence_band_top_eV": {"+2": 1.28, "+1": 1.32, "0": 1.73}}, "rev-vdW-DF2": {"program": "VASP, shifted towards our DFT code", "charge": 0, "energy_eV": 2.53}, "agreement": {"on_the_sign": "they agree", "spread_eV": 0.8, "spread_as_percent_of_the_mean_size": 36}}, "explaining_quantities": {"about": "These are for the first supercell, and the charges that came out stable, except those whose energy is only an estimate. Each functional relaxes from the last one's structure, and stops once it's predicted to gain under 8 meV more (16 in r²SCAN, after its first step), so distances may be a few hundredths of an Å off its own minimum, or still the last one's. One k-point can split bonds that should be equal, by as much as 6% for a soft centre in a narrow gap, and so a splitting of that size doesn't show a real distortion. A guest's move off its site may be false too. Orbitals are Kohn–Sham ones at the supercell's one k-point, which misses the band edges, and count from that functional's own valence-band top with no correction for the cell's charge, so they aren't transition levels. The nearest atoms needn't all be bonded.", "host_band_edges_on_r²SCAN+rVV10's_structure_with_the_mean_potentials_aligned": {"r²SCAN+rVV10": {"valence_band_top_eV": 0.0, "conduction_band_bottom_eV": 1.6}, "HSE06": {"valence_band_top_eV": -0.38, "conduction_band_bottom_eV": 1.85}}, "host_static_permittivity_in_r²SCAN_principal_values": [8.5, 8.5, 9.1], "r²SCAN+rVV10": {"moments_and_shares": "within VASP's atomic spheres", "nearest_atoms_of_the_replaced_atom_Å": {"S": [2.53, 2.53, 2.53, 2.54]}, "by_charge": {"+2": {"no_atom_moved_in_this_functional": true, "nearest_atoms_Å": {"S": [2.25, 2.25, 2.27, 2.28]}, "guest_off_its_site_Å": 0.04, "largest_move_of_a_host_atom_Å": 0.31, "the_cell's_moment_μB": 1, "moment_on_the_guest_μB": 0.56, "highest_filled_orbital": {"eV": 0.02, "percent_on_the_guest": 45}, "lowest_empty_orbital": {"eV": 0.5, "percent_on_the_guest": 50}}, "+1": {"nearest_atoms_Å": {"S": [2.31, 2.32, 2.34, 2.34]}, "guest_off_its_site_Å": 0.03, "largest_move_of_a_host_atom_Å": 0.27, "the_cell's_moment_μB": 2, "moment_on_the_guest_μB": 1.21, "highest_filled_orbital": {"eV": 0.23, "percent_on_the_guest": 41}, "lowest_empty_orbital": {"eV": 0.65, "percent_on_the_guest": 51}}, "0": {"nearest_atoms_Å": {"S": [2.39, 2.4, 2.4, 2.4]}, "guest_off_its_site_Å": 0.02, "largest_move_of_a_host_atom_Å": 0.15, "the_cell's_moment_μB": 3, "moment_on_the_guest_μB": 1.92, "highest_filled_orbital": {"eV": 0.41, "percent_on_the_guest": 44}, "lowest_empty_orbital": {"eV": 1.73, "percent_on_the_guest": 71}}}}, "HSE06": {"moments_and_shares": "Hirshfeld's and Voronoi's, in our DFT code", "nearest_atoms_of_the_replaced_atom_Å": {"S": [2.53, 2.53, 2.53, 2.54]}, "by_charge": {"+2": {"nearest_atoms_Å": {"S": [2.25, 2.25, 2.27, 2.29]}, "guest_off_its_site_Å": 0.08, "largest_move_of_a_host_atom_Å": 0.34, "the_cell's_moment_μB": 1, "moment_on_the_guest_μB": 0.56, "highest_filled_orbital": {"eV": -0.18, "percent_on_the_guest": 25}, "lowest_empty_orbital": {"eV": 1.12, "percent_on_the_guest": 38}}, "+1": {"no_atom_moved_in_this_functional": true, "nearest_atoms_Å": {"S": [2.31, 2.32, 2.34, 2.34]}, "guest_off_its_site_Å": 0.03, "largest_move_of_a_host_atom_Å": 0.27, "the_cell's_moment_μB": 2, "moment_on_the_guest_μB": 1.27, "highest_filled_orbital": {"eV": 0.05, "percent_on_the_guest": 20}, "lowest_empty_orbital": {"eV": 1.21, "percent_on_the_guest": 40}}, "0": {"nearest_atoms_Å": {"S": [2.42, 2.42, 2.42, 2.42]}, "guest_off_its_site_Å": 0.02, "largest_move_of_a_host_atom_Å": 0.13, "the_cell's_moment_μB": 3, "moment_on_the_guest_μB": 2.06, "highest_filled_orbital": {"eV": 0.21, "percent_on_the_guest": 23}, "lowest_empty_orbital": {"eV": 2.57, "percent_on_the_guest": 53}}}}, "DD-RSH-CAM": {"moments_and_shares": "Hirshfeld's and Voronoi's, in our DFT code", "nearest_atoms_of_the_replaced_atom_Å": {"S": [2.53, 2.53, 2.53, 2.54]}, "by_charge": {"+2": {"nearest_atoms_Å": {"S": [2.24, 2.24, 2.26, 2.28]}, "guest_off_its_site_Å": 0.09, "largest_move_of_a_host_atom_Å": 0.35, "the_cell's_moment_μB": 1, "moment_on_the_guest_μB": 0.67, "highest_filled_orbital": {"eV": -0.32, "percent_on_the_guest": 11}, "lowest_empty_orbital": {"eV": 1.67, "percent_on_the_guest": 37}}, "+1": {"nearest_atoms_Å": {"S": [2.31, 2.32, 2.35, 2.35]}, "guest_off_its_site_Å": 0.03, "largest_move_of_a_host_atom_Å": 0.27, "the_cell's_moment_μB": 2, "moment_on_the_guest_μB": 1.49, "highest_filled_orbital": {"eV": -0.07, "percent_on_the_guest": 12}, "lowest_empty_orbital": {"eV": 1.62, "percent_on_the_guest": 36}}, "0": {"nearest_atoms_Å": {"S": [2.44, 2.44, 2.44, 2.45]}, "guest_off_its_site_Å": 0.01, "largest_move_of_a_host_atom_Å": 0.1, "the_cell's_moment_μB": 3, "moment_on_the_guest_μB": 2.24, "highest_filled_orbital": {"eV": 0.01, "percent_on_the_guest": 11}, "lowest_empty_orbital": {"eV": 3.5, "percent_on_the_guest": 41}}, "-1": {"nearest_atoms_Å": {"S": [2.45, 2.45, 2.49, 2.5]}, "guest_off_its_site_Å": 0.23, "largest_move_of_a_host_atom_Å": 0.19, "the_cell's_moment_μB": 2, "moment_on_the_guest_μB": 1.67, "highest_filled_orbital": {"eV": 1.45, "percent_on_the_guest": 57}, "lowest_empty_orbital": {"eV": 3.87, "percent_on_the_guest": 2}}}}}, "structure": {"host": {"relaxed_in": "r²SCAN+rVV10", "relaxed_by": "our DFT code", "cell": {"a": 4.144, "c": 6.736}, "sites": [["Cd", "2b", "1/3", "2/3", 0], ["S", "2b", "1/3", "2/3", 0.3768]], "starting_structure": "a measured one from the Crystallography Open Database"}, "defect_in_r²SCAN+rVV10": {"supercell_vectors_Å": [[8.287, 0.0, -6.736], [-4.144, 7.177, -6.736], [4.144, 7.177, 6.736]], "the_16_nearest_atoms_from_the_guest_by_charge_Å": {"+2": [["S", -1.84, -1.09, -0.72], ["S", -0.04, 0.06, 2.25], ["S", -0.08, 2.17, -0.64], ["S", 1.8, -1.19, -0.73], ["Cd", -0.03, 2.34, -3.3], ["Cd", 4.08, -0.02, 0.01], ["Cd", 2.06, -1.2, 3.34], ["Cd", 2.02, -1.23, -3.37], ["Cd", 2.06, 3.56, 0.09], ["Cd", -2.04, -1.18, -3.38], ["Cd", -4.14, 0.01, 0.07], ["Cd", -2.1, -1.21, 3.36], ["Cd", -0.05, 2.45, 3.36], ["Cd", -2.06, -3.64, 0.01], ["S", 0.0, 0.0, -4.21], ["Cd", 2.02, -3.69, 0.08]], "+1": [["S", -1.87, -1.04, -0.89], ["S", -0.09, 2.2, -0.73], ["S", 0.12, 0.09, 2.34], ["S", 1.88, -1.18, -0.73], ["Cd", -1.98, -1.13, 3.31], ["Cd", -2.02, -3.52, -0.07], ["Cd", 2.04, 3.53, 0.01], ["Cd", 0.01, 2.36, -3.33], ["Cd", -4.09, 0.03, 0.0], ["Cd", 2.08, -1.18, -3.33], ["Cd", 4.11, -0.01, -0.03], ["Cd", 2.14, -1.17, 3.33], ["Cd", 0.01, 2.45, 3.35], ["Cd", -2.02, -1.14, -3.47], ["Cd", 2.07, -3.64, 0.04], ["Cd", -2.14, 3.61, -0.01]], "0": [["S", 1.96, -1.13, -0.78], ["S", -1.96, -1.13, -0.79], ["S", 0.01, 2.26, -0.79], ["S", 0.02, 0.01, 2.4], ["Cd", -2.03, -1.17, 3.34], ["Cd", -2.03, -1.17, -3.34], ["Cd", 0.02, 2.38, 3.34], ["Cd", 2.08, -1.17, -3.34], ["Cd", 2.08, -1.17, 3.34], ["Cd", 2.06, -3.55, 0.01], ["Cd", -4.11, 0.0, 0.0], ["Cd", 0.02, 2.39, -3.34], ["Cd", -2.05, 3.56, -0.03], ["Cd", -2.06, -3.56, -0.03], ["Cd", 2.06, 3.56, 0.01], ["Cd", 4.12, 0.0, -0.02]]}}}, "notes": {"on all the methods": ["Charges from +3 to −3 were calculated, in a supercell of 48 atoms whose images lie 10.7 Å apart. There, at one mean-value k-point, away from Γ, VASP relaxed 57 defect structures with PBEsol, and then, with r²SCAN+rVV10, the best at each charge that the defect held. A relaxation stops, often at its first step in the second functional, once it is predicted to gain under 4 meV more in the first or 8 meV in the second (16 after its first step), and that gain is counted. One that runs out of steps may have up to 50 meV left. The size correction (after Kumagai and Oba) uses a static permittivity of 8.5 to 9.1 by axis. Of the structures in PBEsol, 20 began from random distortions, at charges of +3, +2, +1, 0 and −1. Where PBEsol left other forms near the best there, the lowest few were relaxed in r²SCAN+rVV10 too. Last, one in PBEsol began from the best structure of a nearby charge. That stage found no clearly lower state that is counted.", "Only the nearest neighbours are listed, so longer bonds may be left out.", "Every value leaves out spin–orbit coupling, which in r²SCAN+rVV10 hardly changes the host's gap.", "The host was relaxed with its symmetry kept. On a coarser k-mesh that both codes took, VASP's gap with the supercell's PAW files differs from our DFT code's in HSE06 by −0.007 eV (−0.3%), and in DD-RSH-CAM by +0.011 eV (+0.4%).", "DD-RSH-CAM's share of exact exchange comes from the electronic permittivity in r²SCAN, and wasn't made self-consistent. Fitted to the screening in the random-phase approximation on r²SCAN's bands, its inverse range is 1.25 Å⁻¹.", "The search can still miss a lower structure. In 91 settled defects of a random sample, twelve further random starting structures at each charge that they held lowered the least energy at some Fermi level by over 0.1 eV in 11, in r²SCAN's first supercell. The median of those falls was 0.4 eV (17% of the gap), and the largest 1.9 eV. Counting unstable charges too, 27 of 424 states fell by over 0.1 eV. This record's values include no such further random structures.", "To scale any error here, 0.1 eV is 4.5% of this crystal's gap in HSE06. The tests and other runs of ours that the methods' notes cite mostly used earlier builds of the programs."], "on r²SCAN+rVV10": ["Aligned by the mean electrostatic potential, HSE06's valence-band top lies 0.38 eV below r²SCAN+rVV10's, and its conduction-band bottom 0.26 eV above r²SCAN+rVV10's, whose gap is 1.60 eV with the supercell's settings. Unless it is said below, a deep level stays put while those edges move, so its depth changes by that edge's shift.", "With r²SCAN+rVV10, VASP also relaxed the states that are stable or nearly so in a larger supercell, of 96 atoms whose images lie 13.5 Å apart, and corrected them likewise. That changed their energies by +0.01 eV at +3, +0.09 eV at +2, +0.06 eV at +1, −0.01 eV at 0 and +0.05 eV at −1. The results include those changes, while the structures and the relaxation that follows a capture are the first cell's. Any other charge takes the change of the nearest one that was repeated. Counting from the valence-band top, the first cell alone gave (+2/+1) at 0.25 eV; (+1/0) at 0.72 eV.", "No negative state was found to be stable in the gap (though the crossing (0/−1) lies only 0.07 eV inside the conduction band).", "At a charge of +1, with two unpaired electrons and 73% of the atoms' spin on one Rh, it has 4 S at 2.31 to 2.34 Å, where Cd had 4 S at 2.53 Å. At a charge of 0, with three unpaired electrons and 77% of the atoms' spin on one Rh, it has 4 S at 2.40 Å, where Cd had 4 S at 2.53 Å. At a charge of +2, with one unpaired electron and 68% of the atoms' spin on one Rh, it has 4 S at 2.25 to 2.28 Å, where Cd had 4 S at 2.53 Å.", "At a charge of +1 the defect can capture an electron from the conduction-band bottom, which frees 1.57 eV. The atoms then move, by 3.3 amu^½ Å in mass-weighted distance, and give 0.37 eV to phonons, so the emission peaks at 1.20 eV. Of that relaxation, 0.11 eV is the correction for the cell's size, mostly for the ions' polarisation beyond it. The motion and its forces are only those within the cell. By the forces that set off that motion, the phonons' mean energy is 32 meV, and so the Huang–Rhys factor is 11. That makes the band 0.26 eV wide at half its height in the cold, and 0.35 eV at 300 K. The two states' parabolas cross 0.98 eV up, which is the classical barrier to capture without light. Any error in HSE06's gap passes into these energies. Stiff modes rule the phonons' mean energy, so the Huang–Rhys factor is a lower bound. This isn't the light of a transition within Rh's own d or f shells, which wasn't calculated. In our tests of an earlier version of this method in GaN, emission peaks were 0.15 to 0.9 eV too low, or 4 to 26% of its gap.", "Where Rh has a partly filled d or f shell, its levels are less sure, since r²SCAN misplaces such a shell. That near the valence-band top, and at so high a charge, (+2/+1) may not lie in the gap at all, given the error of the correction for the cell's size.", "With the Fermi level at the valence-band top, the formation energy is 7.75 eV at a charge of −2 and 10.92 eV at −3. By these runs those charges are never stable, and in a larger cell the defect may not keep them.", "At a charge of +3, where it isn't stable, the last carriers may be the band's own, which only so small a cell holds near the defect. The size correction reaches 1.7 eV in the first supercell, so the energy at a charge of +3 is less sure. The level (+2/+1) lies inside r²SCAN's own valence band, and would leave the gap if it moved with that edge to HSE06's.", "The chemical potentials rest on energies at 0 K in r²SCAN+rVV10, by our DFT code, of the elements, the host and any competing phases, each relaxed within its symmetry and searched for lower magnetic states in small cells. Those phases were picked from lists of known and predicted crystals by earlier calculations and learned potentials' estimates, so one may have been missed. Unmeasured cells that seem to be only the host with a little of the guest weren't counted."], "on HSE06": ["Our DFT code then relaxed the perfect cell and seven of the defect's structures in HSE06, on the same lattice but without dispersion forces. The perfect cell's atoms hardly moved. The valence-band top and the gap of 2.23 eV are HSE06's by our DFT code for the crystal's own cell, whose atoms were relaxed likewise, but on a k-mesh and with its symmetry kept. That hardly changed the gap.", "At each structure's end our DFT code searched for a lower electronic state, with the net spin free. The atoms were held in that search, so it can miss a state that is lower only once they have moved. For the states that count it found none more than 0.03 eV lower.", "With r²SCAN+rVV10, VASP also relaxed the states that are stable or nearly so in a larger supercell, of 96 atoms whose images lie 13.5 Å apart, and corrected them likewise. That changed their energies by +0.01 eV at +3, +0.09 eV at +2, +0.06 eV at +1, −0.01 eV at 0 and +0.05 eV at −1. HSE06 wasn't run in that cell, and its energies at those charges are given the same changes. Any other charge takes the change of the nearest one that was repeated.", "No negative state was found to be stable in the gap (though the crossing (0/−1) lies only 0.11 eV inside the conduction band).", "Counting from the valence-band top, the study from r²SCAN+rVV10's energies, in the same gap, has (+2/+1) at 0.22 eV; (+1/0) at 0.65 eV.", "At a charge of +1, with two unpaired electrons and 63% of the atoms' spin on one Rh, it has 4 S at 2.31 to 2.34 Å, where Cd had 4 S at 2.53 Å. At a charge of +2, with one unpaired electron and 55% of the atoms' spin on one Rh, it has 4 S at 2.25 to 2.29 Å, where Cd had 4 S at 2.53 Å. At a charge of 0, with three unpaired electrons and 69% of the atoms' spin on one Rh, it has 4 S at 2.42 Å, where Cd had 4 S at 2.53 Å.", "In HSE06 some of the charge is in a band at a charge of −2, so that state is left out.", "The defect's own relaxation in HSE06 gained 0.06 eV at +3, 0.02 eV at +2, 0.00 eV at +1, 0.01 eV at 0, 0.03 eV at −1 and 0.23 eV at −3.", "Of that relaxation, 0.12 eV is the correction for the cell's size, mostly for the ions' polarisation beyond it. The motion and its forces are only those within the cell. By the forces that set off that motion, the phonons' mean energy is 34 meV, and so the Huang–Rhys factor is 13. That makes the band 0.29 eV wide at half its height in the cold, and 0.38 eV at 300 K. The two states' parabolas cross 1.1 eV up, which is the classical barrier to capture without light. Any error in HSE06's gap passes into these energies. Stiff modes rule the phonons' mean energy, so the Huang–Rhys factor is a lower bound. This isn't the light of a transition within Rh's own d or f shells, which wasn't calculated. This hybrid's light, as it's calculated here, wasn't checked against measurement.", "Where Rh has a partly filled d or f shell, its levels are less sure, since its starting structures and spins come from semilocal functionals, and a hybrid too can misplace such a shell. That near the valence-band top, and at so high a charge, (+2/+1) may not lie in the gap at all, given the error of the correction for the cell's size."], "on DD-RSH-CAM": ["Our DFT code then relaxed the perfect cell and seven of the defect's structures in DD-RSH-CAM, on the same lattice but without dispersion forces. The perfect cell's atoms hardly moved. The valence-band top and the gap of 2.81 eV are DD-RSH-CAM's by our DFT code for the crystal's own cell, whose atoms were relaxed likewise, but on a k-mesh and with its symmetry kept. That hardly changed the gap. DD-RSH-CAM's share of exact exchange falls from 100% at short range to 18% at long range, which is the inverse of the crystal's electronic permittivity, and is half way between at 0.4 Å.", "At each structure's end our DFT code searched for a lower electronic state, with the net spin free. The atoms were held in that search, so it can miss a state that is lower only once they have moved. For the states that count it found none more than 0.03 eV lower.", "With r²SCAN+rVV10, VASP also relaxed the states that are stable or nearly so in a larger supercell, of 96 atoms whose images lie 13.5 Å apart, and corrected them likewise. That changed their energies by +0.01 eV at +3, +0.09 eV at +2, +0.06 eV at +1, −0.01 eV at 0 and +0.05 eV at −1. DD-RSH-CAM wasn't run in that cell, and its energies at those charges are given the same changes. Any other charge takes the change of the nearest one that was repeated.", "As the Fermi level rises through the gap, the defect's charge goes from +2 to +1, then 0, then −1. (+2/+1) lies 0.12 eV above the valence-band top and 2.69 eV below the conduction-band bottom. (+1/0) lies 0.39 eV above the valence-band top and 2.42 eV below the conduction-band bottom. (0/−1) lies 2.80 eV above the valence-band top and 0.01 eV below the conduction-band bottom.", "Counting from the valence-band top, the study from r²SCAN+rVV10's energies, in HSE06's gap of 2.2 eV, has (+2/+1) at 0.22 eV; (+1/0) at 0.65 eV. That puts (+2/+1) 2.01 eV and (+1/0) 1.57 eV below HSE06's conduction-band bottom.", "At a charge of +1, with two unpaired electrons and 73% of the atoms' spin on one Rh, it has 4 S at 2.31 to 2.35 Å, where Cd had 4 S at 2.53 Å. At a charge of +2, with one unpaired electron and 65% of the atoms' spin on one Rh, it has 4 S at 2.24 to 2.28 Å, where Cd had 4 S at 2.53 Å. At a charge of 0, with three unpaired electrons and 75% of the atoms' spin on one Rh, it has 4 S at 2.44 Å, where Cd had 4 S at 2.53 Å. At a charge of −1, with two unpaired electrons and 83% of the atoms' spin on one Rh, it has 4 S at 2.45 to 2.50 Å, where Cd had 4 S at 2.53 Å.", "In DD-RSH-CAM some of the charge is in a band at a charge of −2, so that state is left out.", "The defect's own relaxation in DD-RSH-CAM gained 0.10 eV at +3, 0.04 eV at +2, 0.01 eV at +1, 0.03 eV at 0, 0.08 eV at −1 and 0.38 eV at −3.", "At a charge of +1 the defect can capture an electron from the conduction-band bottom, which frees 2.42 eV. The atoms then move, by 3.6 amu^½ Å in mass-weighted distance, and give 0.54 eV to phonons, so the emission peaks at 1.88 eV. Of that relaxation, 0.12 eV is the correction for the cell's size, mostly for the ions' polarisation beyond it. The motion and its forces are only those within the cell. By the forces that set off that motion, the phonons' mean energy is 35 meV, and so the Huang–Rhys factor is 16. That makes the band 0.32 eV wide at half its height in the cold, and 0.42 eV at 300 K. The two states' parabolas cross 1.6 eV up, which is the classical barrier to capture without light. Any error in DD-RSH-CAM's gap passes into these energies. Stiff modes rule the phonons' mean energy, so the Huang–Rhys factor is a lower bound. This isn't the light of a transition within Rh's own d or f shells, which wasn't calculated. This hybrid's light, as it's calculated here, wasn't checked against measurement.", "Where Rh has a partly filled d or f shell, its levels are less sure, since its starting structures and spins come from semilocal functionals, and a hybrid too can misplace such a shell. That near the valence-band top, and at so high a charge, (+2/+1) may not lie in the gap at all, given the error of the correction for the cell's size.", "The level (0/−1) lies so near the conduction-band bottom that the charge −1 may not be stable."]}, "run_times": ["HSE06 single point, with a search for lower states, in our DFT code, 2 runs (48 atoms): 313 to 663 s each on 8 vCPUs (Intel Xeon).", "HSE06 relaxation, with a search for lower states, in our DFT code, 9 runs (48 atoms): 149 to 1,581 s each on 8 vCPUs (AMD EPYC, Intel Xeon).", "HSE06 band edges of the host in our DFT code (4 atoms): 19 s on 16 vCPUs (Intel Xeon).", "HSE06 relaxation of the host's own cell in our DFT code (4 atoms): 7 s on 8 vCPUs (AMD EPYC).", "DD-RSH-CAM single point, with a search for lower states, in our DFT code, 2 runs (48 atoms): 249 to 593 s each on 8 vCPUs (AMD EPYC, Intel Xeon).", "DD-RSH-CAM relaxation, with a search for lower states, in our DFT code, 9 runs (48 atoms): 168 to 1,976 s each on 8 vCPUs (AMD EPYC, Intel Xeon).", "DD-RSH-CAM band edges of the host in our DFT code (4 atoms): 16 s on 16 vCPUs (Intel Xeon).", "DD-RSH-CAM relaxation of the host's own cell in our DFT code (4 atoms): 24 s on 8 vCPUs (Intel Xeon).", "HSE06 single point of a reference in our DFT code, 2 runs (1 to 2 atoms): 16 to 22 s each on 8 vCPUs (AMD EPYC).", "r²SCAN+rVV10 single point, with a search for lower states, in our DFT code, 4 runs (48 atoms): 34 to 166 s each on 8 vCPUs (AMD EPYC, Intel Xeon).", "r²SCAN+rVV10 single point of a reference in our DFT code, 2 runs (1 to 2 atoms): 3 to 4 s each on 8 vCPUs (AMD EPYC)."]}